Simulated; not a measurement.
{"formula": "Mg2MnCr3S8", "space_group": "R-3m", "property": "shifts of the vibrations at Γ with pressure", "method": {"name": "harmonic modes at Γ, from force constants by displacements in r²SCAN, in cells with 2% less and more volume, with the shape and atoms relaxed, in the same magnetic order", "program": "The DFT code, with our own scripts for the modes and their slopes", "known_error": "In our only test on a metal, Sb, the slope was nearly twice the measured one, while in 14 insulators without moments, half of 62 measured slopes, all under 10 cm⁻¹ per GPa, were met within 0.4."}, "notes": ["A Grüneisen parameter is −d ln ν/d ln V, and a slope is that times the frequency over the bulk modulus, both at zero pressure and 0 K.", "In our tests, two codes' Grüneisen parameters differed by up to 0.15 for lines above 170 cm⁻¹, and mostly by up to 0.4 for those from 90 to 150, and none under 90 was compared. For a line near 90 cm⁻¹ that pressure softens fast, they were −5.9 and −4.4.", "In our tests on 20 non-magnetic metals in r²SCAN, 1.5 times the k-points along each axis changed the highest line's Grüneisen parameter by 3% or less in 18, and by 10 and 14% in the other two.", "The k-points can move a metal's low modes far: in our tests a denser mesh raised one by half in one metal, and made a large imaginary one real in another.", "The remaining notes are on the crystal's structure and ground state.", "Without a U, r²SCAN can turn an insulating sulfide or selenide with moments into a metal, as r²SCAN did GaV₄S₈ in our tests, though most such metals had no gap in HSE06 either.", "r²SCAN can give a metal moments that are too large, or that the real one lacks, and can choose the wrong order."], "caution": "Some of these results are doubtful; see the notes after them.", "values": {"highest_mode_slope_cm-1_per_GPa": 8.1, "highest_mode_gruneisen_parameter": 1.81, "least_gruneisen_parameter_of_modes_from_50_cm-1": -0.5, "modes": [{"frequency_cm-1": 107, "symmetry": "Eg", "allowed_in": "Raman", "gruneisen_parameter": 1.5, "slope_cm-1_per_GPa": 1.9, "kinetic_energy_and_motion": "S 93%"}, {"frequency_cm-1": 122, "symmetry": "Eu", "allowed_in": "infrared", "gruneisen_parameter": -0.4, "slope_cm-1_per_GPa": -0.6, "kinetic_energy_and_motion": "S 39%, Mn 32%, Cr 29%"}, {"frequency_cm-1": 125, "symmetry": "A1u", "allowed_in": "neither Raman nor infrared", "gruneisen_parameter": -0.5, "slope_cm-1_per_GPa": -0.8, "kinetic_energy_and_motion": "Cr 53%, S 47%"}, {"frequency_cm-1": 141, "symmetry": "A2u", "allowed_in": "infrared", "gruneisen_parameter": -0.1, "slope_cm-1_per_GPa": -0.2, "kinetic_energy_and_motion": "S 33%, Mn 32%, Mg 26%"}, {"frequency_cm-1": 147, "symmetry": "Eu", "allowed_in": "infrared", "gruneisen_parameter": -0.3, "slope_cm-1_per_GPa": -0.6, "kinetic_energy_and_motion": "S 38%, Cr 32%, Mg 25%"}, {"frequency_cm-1": 183, "symmetry": "A1g", "allowed_in": "Raman", "gruneisen_parameter": 0.9, "slope_cm-1_per_GPa": 1.9, "kinetic_energy_and_motion": "Mg 53%, S 47%"}, {"frequency_cm-1": 190, "symmetry": "Eu", "allowed_in": "infrared", "gruneisen_parameter": 0.26, "slope_cm-1_per_GPa": 0.6, "kinetic_energy_and_motion": "Cr 54%, S 23%, Mn 20%"}, {"frequency_cm-1": 197, "symmetry": "Eg", "allowed_in": "Raman", "gruneisen_parameter": 1.02, "slope_cm-1_per_GPa": 2.4, "kinetic_energy_and_motion": "S 59%, Mg 41%"}, {"frequency_cm-1": 231, "symmetry": "A2g", "allowed_in": "neither Raman nor infrared", "gruneisen_parameter": 1.17, "slope_cm-1_per_GPa": 3.2, "kinetic_energy_and_motion": "S 100%; stretches Cr–S"}, {"frequency_cm-1": 240, "symmetry": "Eg", "allowed_in": "Raman", "gruneisen_parameter": 1.12, "slope_cm-1_per_GPa": 3.1, "kinetic_energy_and_motion": "S 99%; stretches Cr–S"}, {"frequency_cm-1": 263, "symmetry": "A2u", "allowed_in": "infrared", "gruneisen_parameter": 1.26, "slope_cm-1_per_GPa": 3.9, "kinetic_energy_and_motion": "Mn 54%, S 35%"}, {"frequency_cm-1": 268, "symmetry": "Eu", "allowed_in": "infrared", "gruneisen_parameter": 1.47, "slope_cm-1_per_GPa": 4.7, "kinetic_energy_and_motion": "S 62%, Mn 27%"}, {"frequency_cm-1": 269, "symmetry": "A1g", "allowed_in": "Raman", "gruneisen_parameter": 1.06, "slope_cm-1_per_GPa": 3.4, "kinetic_energy_and_motion": "S 94%"}, {"frequency_cm-1": 284, "symmetry": "Eg", "allowed_in": "Raman", "gruneisen_parameter": 0.96, "slope_cm-1_per_GPa": 3.2, "kinetic_energy_and_motion": "S 89%; stretches Cr–S"}, {"frequency_cm-1": 289, "symmetry": "Eu", "allowed_in": "infrared", "gruneisen_parameter": 1.63, "slope_cm-1_per_GPa": 5.6, "kinetic_energy_and_motion": "S 67%, Cr 33%; stretches Cr–S"}, {"frequency_cm-1": 297, "symmetry": "A1u", "allowed_in": "neither Raman nor infrared", "gruneisen_parameter": 1.52, "slope_cm-1_per_GPa": 5.3, "kinetic_energy_and_motion": "S 53%, Cr 47%; stretches Cr–S"}, {"frequency_cm-1": 298, "symmetry": "A2u", "allowed_in": "infrared", "gruneisen_parameter": 1.24, "slope_cm-1_per_GPa": 4.4, "kinetic_energy_and_motion": "Cr 56%, S 27%, Mg 17%; stretches Cr–S"}, {"frequency_cm-1": 300, "symmetry": "A2u", "allowed_in": "infrared", "gruneisen_parameter": 1.11, "slope_cm-1_per_GPa": 3.9, "kinetic_energy_and_motion": "Cr 70%, Mg 22%"}, {"frequency_cm-1": 301, "symmetry": "Eu", "allowed_in": "infrared", "gruneisen_parameter": 1.42, "slope_cm-1_per_GPa": 5.0, "kinetic_energy_and_motion": "Cr 46%, S 28%, Mg 25%; stretches Cr–S"}, {"frequency_cm-1": 307, "symmetry": "Eu", "allowed_in": "infrared", "gruneisen_parameter": 1.31, "slope_cm-1_per_GPa": 4.7, "kinetic_energy_and_motion": "Cr 56%, S 31%; stretches Cr–S"}, {"frequency_cm-1": 361, "symmetry": "A2u", "allowed_in": "infrared", "gruneisen_parameter": 1.6, "slope_cm-1_per_GPa": 6.8, "kinetic_energy_and_motion": "S 83%; stretches Cr–S"}, {"frequency_cm-1": 368, "symmetry": "Eg", "allowed_in": "Raman", "gruneisen_parameter": 1.99, "slope_cm-1_per_GPa": 8.7, "kinetic_energy_and_motion": "S 59%, Mg 41%; stretches Mg–S"}, {"frequency_cm-1": 373, "symmetry": "A1g", "allowed_in": "Raman", "gruneisen_parameter": 1.93, "slope_cm-1_per_GPa": 8.5, "kinetic_energy_and_motion": "S 70%, Mg 30%; stretches Mg–S"}, {"frequency_cm-1": 377, "symmetry": "A2u", "allowed_in": "infrared", "gruneisen_parameter": 1.73, "slope_cm-1_per_GPa": 7.7, "kinetic_energy_and_motion": "S 65%, Cr 17%, Mg 17%; stretches Mg–S and Cr–S"}, {"frequency_cm-1": 378, "symmetry": "A1g", "allowed_in": "Raman", "gruneisen_parameter": 1.43, "slope_cm-1_per_GPa": 6.4, "kinetic_energy_and_motion": "S 90%; stretches Mg–S"}, {"frequency_cm-1": 379, "symmetry": "Eu", "allowed_in": "infrared", "gruneisen_parameter": 1.81, "slope_cm-1_per_GPa": 8.1, "kinetic_energy_and_motion": "S 63%, Mg 22%; stretches Mg–S and Cr–S"}], "bulk_modulus_GPa": 85, "percent_change_of_axes_for_1_percent_of_volume": {"a": 0.33, "c": 0.35}}, "structure": {"cell": {"a": 7.218, "c": 17.668}, "sites": [["Mg", "6c", 0, 0, 0.3758], ["Mn", "3a", 0, 0, 0], ["Cr", "9d", 0.5, 0, 0.5], ["S", "6c", 0, 0, 0.2378], ["S", "18h", 0.1513, 0.8487, 0.0893]], "relaxed_in": "r²SCAN", "starting_structure": "a calculated one from the Materials Project"}, "ground_state": {"method": "r²SCAN", "program": "dft", "energy_above_hull_meV_per_atom": 26, "magnetic_order": "ferromagnetic"}, "notes_on_the_results": {"notes": ["In frozen waves, with the same functional and other k-points, the mode nearest to the one at 107 cm⁻¹ lies at 118, so that frequency is doubtful.", "If it's really a metal, free electrons largely hide the infrared lines.", "A separate calculation of its harmonic spectrum, by frozen waves, found no imaginary mode at its own wavevectors.", "The remaining notes are on the crystal's structure and ground state.", "The Mn ions lie on a symmetry axis and, by a rough count from the net moment, may have their d level partly filled, and no run started from a Jahn–Teller distortion that alternates from ion to ion. So r²SCAN could have missed a gap that needs such a distortion, or an order of the orbitals or charges."]}, "run_times": {"this_property": ["r²SCAN relaxation in a fixed cell, 5 runs (14 atoms, 7×7×7 k-mesh, spin-polarised): from 17 s (1 step) to 32 s (4 steps) on 16 vCPUs (AMD EPYC), summing to 2.0 min.", "r²SCAN finite-difference Γ-point phonons with their ground state, 3 runs (14 atoms, 7×7×7 k-mesh, spin-polarised): 13 to 15 min each on 16 vCPUs (Intel Xeon), summing to 41 min.", "Together these used 11 vCPU-hours."]}}